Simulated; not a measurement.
{"formula": "C14H12Br2N8O4Pd", "space_group": "P-1", "property": "electric field gradients and quadrupole couplings", "method": {"name": "r²SCAN+rVV10", "program": "dft", "known_error": "In our tests on 74 crystals, 83 quadrupole couplings of various elements lay typically 10% from the measured ones, and within 25% four times in five, though small ones can be far off."}, "notes": ["The gradients are for atoms at rest. Vzz is the tensor's principal value of largest size. A coupling is the size of eQVzz/h, for the isotope's tabulated quadrupole moment Q (Stone, IAEA, INDC(NDS)-0833, 2021). A site's number counts its element's sites in the structure's order.", "Our tests had no ²H, and no ¹⁴N in a molecule. Where water or a CH₃, NH₃ or NH₄ group turns, a measured coupling is an average, and can be far smaller."], "caution": "Some of these results are doubtful; see the notes after them.", "structure": {"cell": {"a": 6.5, "b": 7.519, "c": 10.476, "alpha": 93.54, "beta": 108.45, "gamma": 111.07}, "sites": [["Pd", "1a", 0, 0, 0], ["C", "2i", 0.0714, 0.2888, 0.2651], ["C", "2i", 0.274, 0.3524, 0.2203], ["C", "2i", 0.2794, 0.599, 0.435], ["C", "2i", 0.34, 0.5306, 0.8461], ["C", "2i", 0.3402, 0.1554, 0.5531], ["C", "2i", 0.4701, 0.2932, 0.085], ["C", "2i", 0.4688, 0.5295, 0.2869], ["O", "2i", 0.1011, 0.8646, 0.7801], ["O", "2i", 0.2754, 0.7027, 0.5287], ["N", "2i", 0.0957, 0.4223, 0.3712], ["N", "2i", 0.2779, 0.2392, 0.1179], ["N", "2i", 0.3397, 0.4117, 0.7473], ["N", "2i", 0.4685, 0.6497, 0.3916], ["H", "2i", 0.0406, 0.6184, 0.5915], ["H", "2i", 0.171, 0.1671, 0.5304], ["H", "2i", 0.1848, 0.4835, 0.8748], ["H", "2i", 0.3542, 0.0946, 0.461], ["H", "2i", 0.359, 0.0644, 0.6295], ["H", "2i", 0.4718, 0.1986, 0.0034], ["Br", "2i", 0.1967, 0.8, 0.1197]], "relaxed_in": "r²SCAN+rVV10", "starting_structure": "a measured one from the Crystallography Open Database"}, "values": {"sites": {"Pd": {"Vzz_1e21_V_per_m2": null}, "C1": {"Vzz_1e21_V_per_m2": 2.92, "asymmetry": 0.74}, "C2": {"Vzz_1e21_V_per_m2": -1.39, "asymmetry": 0.31}, "C3": {"Vzz_1e21_V_per_m2": 2.19, "asymmetry": 0.71}, "C4": {"Vzz_1e21_V_per_m2": 3.83, "asymmetry": 0.63}, "C5": {"Vzz_1e21_V_per_m2": 4.4, "asymmetry": 0.07}, "C6": {"Vzz_1e21_V_per_m2": -2.94, "asymmetry": 0.81}, "C7": {"Vzz_1e21_V_per_m2": -2.05, "asymmetry": 0.93}, "O1": {"Vzz_1e21_V_per_m2": -15.4, "asymmetry": 0.05, "isotope": "17O", "quadrupole_coupling_size_MHz": 9.54, "highest_NQR_line_MHz": 2.86}, "O2": {"Vzz_1e21_V_per_m2": -13.1, "asymmetry": 0.58, "isotope": "17O", "quadrupole_coupling_size_MHz": 8.08, "highest_NQR_line_MHz": 2.29}, "N1": {"Vzz_1e21_V_per_m2": -5.93, "asymmetry": 0.56, "isotope": "14N", "quadrupole_coupling_size_MHz": 2.93, "highest_NQR_line_MHz": 2.6}, "N2": {"Vzz_1e21_V_per_m2": -5.56, "asymmetry": 0.41, "isotope": "14N", "quadrupole_coupling_size_MHz": 2.75, "highest_NQR_line_MHz": 2.34}, "N3": {"Vzz_1e21_V_per_m2": -9.98, "asymmetry": 0.24, "isotope": "14N", "quadrupole_coupling_size_MHz": 4.93, "highest_NQR_line_MHz": 4.0}, "N4": {"Vzz_1e21_V_per_m2": -7.73, "asymmetry": 0.11, "isotope": "14N", "quadrupole_coupling_size_MHz": 3.82, "highest_NQR_line_MHz": 2.97}, "H1": {"Vzz_1e21_V_per_m2": 2.57, "asymmetry": 0.21, "isotope": "2H", "quadrupole_coupling_size_MHz": 0.177, "highest_NQR_line_MHz": 0.142}, "H2": {"Vzz_1e21_V_per_m2": 2.8, "asymmetry": 0.1, "isotope": "2H", "quadrupole_coupling_size_MHz": 0.194, "highest_NQR_line_MHz": 0.15}, "H3": {"Vzz_1e21_V_per_m2": 2.62, "asymmetry": 0.03, "isotope": "2H", "quadrupole_coupling_size_MHz": 0.181, "highest_NQR_line_MHz": 0.138}, "H4": {"Vzz_1e21_V_per_m2": 2.76, "asymmetry": 0.07, "isotope": "2H", "quadrupole_coupling_size_MHz": 0.19, "highest_NQR_line_MHz": 0.146}, "H5": {"Vzz_1e21_V_per_m2": 2.67, "asymmetry": 0.09, "isotope": "2H", "quadrupole_coupling_size_MHz": 0.184, "highest_NQR_line_MHz": 0.142}, "H6": {"Vzz_1e21_V_per_m2": 2.71, "asymmetry": 0.08, "isotope": "2H", "quadrupole_coupling_size_MHz": 0.187, "highest_NQR_line_MHz": 0.144}, "Br": {"Vzz_1e21_V_per_m2": 39.5, "asymmetry": 0.07, "Vzz_axis": "towards a neighbouring Pd", "isotope": "79Br", "quadrupole_coupling_size_MHz": 295, "highest_NQR_line_MHz": 148}}}, "ground_state": {"method": "r²SCAN+rVV10", "program": "dft", "energy_above_hull_meV_per_atom": 190, "magnetic_order": "none"}, "notes_on_the_results": {"notes": ["In 10²¹ V/m², Vzz comes out as −20.5 (asymmetry 0.11) at Pd. That isn't given as a value, since it's what is left of large parts that cancel, on which our codes have disagreed.", "By Löwdin's projections, Br's p orbital along the axis of Vzz holds 1.61 electrons, and the two across it 1.96 each on average. These counts move charge from anions to cations, so they compare only between sites with like neighbours, and to about 0.03 electron. In our tests such counts followed large changes of a gradient, but not always those of about 10%.", "Where the asymmetry is near 1, Vzz's sign and axis say little.", "The remaining notes are on the crystal's structure and ground state.", "Its volume ends 6% smaller than in the measured structure from which it began. The calculation leaves out thermal and zero-point expansion.", "In our tests on crystals of molecules, so narrow a gap in r²SCAN+rVV10 was typically 25 to 40% narrower than HSE06's."]}, "run_times": {"this_property": ["r²SCAN+rVV10 single point with electric field gradients (41 atoms, 100 k-points): 19 s on 16 vCPUs (AMD EPYC).", "r²SCAN+rVV10 single point (41 atoms, 100 k-points): 35 s on 16 vCPUs (Intel Xeon).", "Together these used 14 vCPU-minutes."]}}